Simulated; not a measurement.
{"title": "Selective deposition: a molecule's loss from a full layer of OctPO₃H₂ [octylphosphonic acid] on bare W(110), by heat", "notation": "A star marks what is bound to the surface. Where an atom or a bond is called the face's, it may be the layer's.", "scope": "Only a few sorts of loss were searched, and “the by-product” is whatever leaves the layer. The molecule's going back as it came isn't among them. What a scission leaves on the metal wasn't followed further. No other isomer of what leaves was searched.", "series": [{"series": "Selective deposition: a molecule's loss from a layer of OctPO₃H₂ [octylphosphonic acid] on each surface, by heat", "what_changes": "the surface"}, {"series": "Selective deposition: a molecule's loss from a layer of each inhibitor on bare W(110), by heat", "what_changes": "the inhibitor"}], "method": {"slab": "The slab was cut from the bulk crystal, with 4 atomic layers. The lowest 2 are held at the bulk's places. Its pattern was then repeated in a wider cell. It carries a layer of PC₈H₁₈O₃ from OctPO₃H₂, held by O–W bonds (OctPO₃H₂ → PC₈H₁₈O₃* + ½ H₂), with 8 in the cell, or 5.4 per nm². Learned potentials proposed that packing, and it's full by our own criterion. For each sort of loss up to three molecules were tried, from the half that the potential finds better held (or the nearest pairs, for a disulfide), and the easiest is given. A weaker one may go sooner, and the last ones later. For this record DFT relaxed all but the 42 held atoms of the slab's 324 (W₈₄P₈C₆₄H₁₄₄O₂₄), in a periodic cell of 12.94 by 12.94 Å at 118° (1.48 nm²) that is 37.5 Å high.", "dft": "Plane-wave PAW DFT, with a cutoff of 540 eV (around which the plane waves fade out), a 2×2 mesh of k-points shifted from Γ by 0.5 and 0.5 of a step, Gaussian smearing of 0.2 eV and a dipole correction. Structures were converged on r²SCAN+rVV10's own forces, to 0.03 eV/Å unless a doubt says otherwise, by our optimiser, in which a learned potential only chooses the next point. Each energy is then a single point with a search for lower electronic states, magnetic ones included. The values in optB88-vdW, rev-vdW-DF2 and RPBE are such single points on r²SCAN+rVV10's structures, and not those methods' own minima or saddles. RPBE has no dispersion term, so can put a state that dispersion binds, as it does a large adsorbed molecule, far too high.", "search_for_reactions": "The sorts of reaction were chosen by rule, from the molecule's groups and the face's sites. Each was searched with the potential PET-MAD (PET-MAD-S 1.6, learned from r²SCAN without spin), with D3(BJ) added, from many conformers at a few sites of each kind, by climbing from half-made bonds and by driving them. DFT followed the likeliest paths of the likeliest sorts, going by their tops and by how firmly their products are held. A product is its own path's, and a lower one may lie at another site. A saddle has a negative curvature in DFT, and was followed down on both sides. No barrier was searched for between the layer and a path's own start. A lower path, or another reaction altogether, may exist.", "warnings": "The optimiser's points go through the program's interface for dynamics, which can warn of a trajectory's energy whenever the search jumps to an unrelated structure. A real change of electronic state at a given structure shows against its single point, and is then listed as a doubt.", "states": "All of these are r²SCAN+rVV10's, unless a key names another method. An atom's number is its place in the cell, and a bonded neighbour is any atom within about 1.3 times the sum of the covalent radii, which at a saddle can be a mere contact. Energies count from the surface before the step, with any arriving gas far away. An imaginary wavenumber is from DFT's curvature along a direction that the optimiser's model gave, so its size is a lower limit. The dipole is the whole cell's, and is positive where its positive end is on top. Positions are those of the molecule and the atoms that hold it, with the vacuum along +z."}, "known_errors": ["This method's transition states missed our check against measurements: r²SCAN+rVV10 put 18 of 19, mostly of small molecules on silicon and metals, lower against the gas than experiments do, and was off by 0.38 eV on average (76% of their mean size, or 3.7 decades in a rate at 250 °C), and rev-vdW-DF2 by 0.30 eV (59%). A second check judged r²SCAN+rVV10's mean errors by pass marks that we fixed beforehand. Its measurements are mostly of small molecules, and its desorptions mostly of weakly bound ones, near 200 K. The 55 free-energy barriers to desorption from metals were 22% off, mostly too high, which passes, but is no better than guessing one value for all (rev-vdW-DF2 was 30% off, mostly too low, and misses). Without Au and Ag r²SCAN+rVV10's error is 32%, which would miss. The 31 on bare oxides and graphite were 18% off, which passes (rev-vdW-DF2 was 29% off, and misses). The 20 prefactors of desorption were 1.5 decades off, mostly too high, which only just passes, but is no better than guessing one value for all. The 16 free-energy barriers to a first reaction on metals were 26% off, mostly too low, which misses (rev-vdW-DF2 was 26% off, mostly too low, and misses). The 14 free-energy barriers to a layer's decomposition on metals were 51% off, mostly too high, which misses, and is no better than guessing one value for all (rev-vdW-DF2 was 50% off, and misses). The worst was four times too high, in a perfect layer that left its fragments no free site, and 3 more layers gave no value. The 10 chances that a precursor reacts at a collision were 4.2 decades off, too high in 8, which misses, and is no better than guessing one value for all (rev-vdW-DF2 was 4.0 decades off, too high in 8, and misses). About half of those references are our estimates from the dose that saturates a face, whereas the calculation is for its best site. The 12 chances that H₂ or CH₄ reacts at a collision with a metal were 1.6 decades off, too high in 12, which passes (rev-vdW-DF2 was 1.0 decades off, too high in 10, and passes). The 43 full layers' densities were 27% off, which misses. On metals the outcome was right for 42 of 43 molecules that react on heating, and 18 of 27 that leave whole, which misses. Another 5 of its slowest cases hadn't ended. No rate was checked for a precursor of Mo, Ru or Hf, on a native oxide, or for any precursor on a layer.", "Outside the rates, energies are electronic ones, extrapolated to no smearing, with no zero-point, thermal or entropy terms and no spin–orbit coupling. They hold for this slab and coverage, and the slab's size wasn't varied for this case.", "The layer is one small, perfect patch, and its neighbours' rearranging adds noise to every energy. A molecule beside a gap, a step or an earlier loss may go much sooner. One that has made further bonds to the face or to its neighbours, which this layer leaves out, may go much later.", "These are calculated steps on ideal slabs, and no forecast of whether or where a film grows, even where the methods agree. A rule that we built on such steps called 22 of 50 published cases of selective deposition rightly (44%), where always saying “no selectivity” gets 25."], "doubts": ["An acid's layer on a metal may also decompose by C–H scission, which wasn't searched, and so may go far sooner than this.", "Some of these results are doubtful; see the notes after them."], "reactions": [{"sort": "P–O scission", "equation": "C₈H₁₈O₃P* → C₈H₁₈O₂P* + O*", "reacting_bonds": {"where_the_path's_search_began": "with the P brought to a W atom bonded to one O and ten W, for the second molecule that was tried", "bonds_to_break": ["P153–O155"], "pairs_that_the_search_drew_together": ["P153–W74"]}, "outcome": "One saddle was found on the path.", "doubts": ["Some of these results are doubtful; see the notes after them."], "values": [{"quantity": "energy of the highest saddle, from the surface before it", "eV": {"r²SCAN+rVV10": 0.93, "optB88-vdW": 0.98, "rev-vdW-DF2": 0.88, "RPBE": 1.59}, "agreement": "The slab's 3 methods with dispersion agree on the sign, and span 0.10 eV, or 11% of r²SCAN+rVV10's value. RPBE, without dispersion, has the same sign as r²SCAN+rVV10."}, {"quantity": "reaction energy with all the products on the surface, from the surface before it", "eV": {"r²SCAN+rVV10": -0.28, "optB88-vdW": -0.18, "rev-vdW-DF2": -0.26, "RPBE": 0.53}, "agreement": "The slab's 3 methods with dispersion agree on the sign, and span 0.10 eV, or 36% of r²SCAN+rVV10's value. RPBE, without dispersion, has the opposite sign to r²SCAN+rVV10."}], "notes": ["Where two minima follow each other on the path, the saddle between them wasn't located. They can differ in conformation or in bonding."], "states": [{"state": "the path's start", "is": "a minimum", "energy_eV": 0.0, "lengths_Å": {"P153–O155": 1.51, "P153–W74": 3.14}}, {"state": "the saddle", "is": "a saddle", "energy_eV": 0.93, "lengths_Å": {"P153–O155": 1.61, "P153–W74": 2.65}, "imaginary_wavenumber_per_cm": 162, "bonded_neighbours_Å": {"W74": "O155 2.10, P153 2.65, 10 W at 2.69 to 3.19", "P153": "O154 1.60, O155 1.61, O156 1.77, C152 1.84, W74 2.65, W69 2.69", "O155": "P153 1.61, W74 2.10"}, "bader_charges_e": {"W74": 0.4, "P153": 2.63, "O155": -1.39}, "work_function_eV": 2.42, "dipole_e_Å": 2.15}, {"state": "intermediate 1", "is": "a minimum", "energy_eV": 0.46, "lengths_Å": {"P153–O155": 1.79, "P153–W74": 2.43}, "other_bonds_since_the_reactants": "W79–O155 formed"}, {"state": "the path's end", "is": "a minimum", "energy_eV": -0.28, "lengths_Å": {"P153–O155": 2.76, "P153–W74": 2.5}, "bonded_neighbours_Å": {"W74": "O155 2.06, P153 2.50, 10 W at 2.69 to 3.23", "P153": "O154 1.60, O156 1.65, C152 1.85, W74 2.50", "O155": "W79 1.96, W74 2.06, W78 2.12"}, "bader_charges_e": {"W74": 0.45, "P153": 2.02, "O155": -1.15}, "work_function_eV": 2.32, "dipole_e_Å": 2.24, "other_bonds_since_the_reactants": "W78–O155 and W79–O155 formed"}], "positions_Å": {"the saddle": "W69 4.86 4.92 12.69; W74 7.32 6.00 12.68; C152 5.85 6.17 16.67; P153 5.81 6.24 14.83; O154 4.87 7.53 14.73; O155 7.30 6.81 14.61; O156 4.68 4.88 14.84", "the path's end": "W74 7.25 5.95 12.71; W78 9.85 7.06 12.77; W79 7.17 8.79 12.59; C152 6.20 6.18 16.66; P153 5.95 6.05 14.84; O154 5.13 7.42 14.73; O155 8.04 7.51 13.80; O156 4.81 4.85 14.84"}, "notes_on_the_results": {"doubts": ["Its top has no imaginary vibration among the atoms that were moved, so it's very flat, or needs more of the face to move.", "P153–O155 parted between intermediate 1 and the path's end, where no saddle was located, so the saddles given are those of other parts of the step."]}}, {"sort": "P–C scission, with which other bonds in the layer change too", "equation": "PC₈H₁₉O₃* → C₈H₁₈ + PHO₃*", "reacting_bonds": {"where_the_path's_search_began": "with the C brought to a W atom bonded to one O and ten W, for the first molecule that was tried", "bonds_to_break": ["P93–C92"], "pairs_that_the_search_drew_together": ["C92–W66"]}, "outcome": "One saddle was found on the path.", "doubts": ["Some of these results are doubtful; see the notes after them."], "values": [{"quantity": "energy of the highest saddle, from the surface before it", "eV": {"r²SCAN+rVV10": 1.91, "optB88-vdW": 1.92, "rev-vdW-DF2": 1.82, "RPBE": 1.9}, "agreement": "The slab's 3 methods with dispersion agree on the sign, and span 0.10 eV, or 5% of r²SCAN+rVV10's value. RPBE, without dispersion, has the same sign as r²SCAN+rVV10."}, {"quantity": "reaction energy with all the products on the surface, from the surface before it", "eV": {"r²SCAN+rVV10": -0.42, "optB88-vdW": -0.5, "rev-vdW-DF2": -0.5, "RPBE": -0.74}, "agreement": "The slab's 3 methods with dispersion agree on the sign, and span 0.08 eV, or 19% of r²SCAN+rVV10's value. RPBE, without dispersion, has the same sign as r²SCAN+rVV10."}], "states": [{"state": "the saddle", "is": "a saddle", "energy_eV": 1.91, "lengths_Å": {"P93–C92": 2.3, "C92–W66": 4.8}, "imaginary_wavenumber_per_cm": 1120, "bonded_neighbours_Å": {"W66": "O95 2.10, P93 2.66, 10 W at 2.69 to 3.20", "C92": "H113 1.09, H112 1.09, H294 1.40, C91 1.55, P93 2.30", "P93": "O95 1.53, O94 1.53, O96 1.65, C92 2.30, W66 2.66, W78 2.71"}, "bader_charges_e": {"W66": 0.38, "C92": -0.37, "P93": 2.85}, "work_function_eV": 2.57, "dipole_e_Å": 2.03, "other_bonds_since_the_reactants": "C92–H294 formed, and O276–H294 parted"}, {"state": "the path's end", "is": "a minimum", "energy_eV": -0.42, "lengths_Å": {"P93–C92": 3.8, "C92–W66": 5.99}, "bonded_neighbours_Å": {"W66": "O95 2.15, P93 2.49, 10 W at 2.65 to 3.19", "C92": "H112 1.09, H294 1.09, H113 1.09, C91 1.52", "P93": "O94 1.53, O95 1.54, O96 1.62, W66 2.49, W78 2.50, W82 2.53"}, "bader_charges_e": {"W66": 0.4, "C92": 0.04, "P93": 2.48}, "work_function_eV": 2.98, "dipole_e_Å": 1.69, "other_bonds_since_the_reactants": "W66–P93, W78–P93, W82–P93 and C92–H294 formed, and O276–H294 parted"}], "notes_on_the_results": {"doubts": ["By the path's end, C92–H294 formed, and O276–H294 parted too. The energies include that."]}}], "rates": {"about": "Rates are by transition-state theory, from each named method's energies on r²SCAN+rVV10's structures, with a value for each temperature. The spread is the range of the methods' logarithms. rev-vdW-DF2 and optB88-vdW are close kin, so their agreement shows little. Gases are ideal, with their translation, rigid rotation, symmetry number and spin. Estimated vibrations come from a rule of ours, which turns a gas's rigid motions into soft vibrations and is fitted to calculated ones, so their prefactors are only typical ones. On 919 calculated states, most of them outside that fit, it misses the free energy's thermal part by 12% on average (about 13-fold in a rate at 280 °C), and by far more with bulky ligands, so it's shifted to match a like calculated state where there is one. “At once” marks a constant over kT/h, about 10¹³ s⁻¹, where this theory fails and no spread is given. A reaction's rate is how fast an unreacted site is converted for good, if that were its only reaction. A product can fall back until its by-product leaves, or until a further step uses it up, which is assumed to take a second. Only the time that a site spends unreacted is counted, so a rate can exceed that step's. Tunnelling, other conformers and a weakly bound molecule's free gliding are left out, so the spread isn't the whole error. These are single steps on an ideal face, and not rates of growth.", "celsius": [150, 250, 350, 450], "reactions": [{"equation": "C₈H₁₈O₃P* → C₈H₁₈O₂P* + O*", "note": "By r²SCAN+rVV10 at 250 °C its product mostly falls back, so its rate rests on the assumed further step, and would be higher if that is quicker, as when its parts move apart on the metal or one of them desorbs.", "vibrations": "estimated", "over_its_transition_state": {"log10_prefactor_per_second_at_250_C": 13.5, "arrhenius_activation_energy_eV_at_250_C": {"r²SCAN+rVV10": 0.97, "rev-vdW-DF2": 0.93, "optB88-vdW": 1.03}, "log10_rate_constant_per_second": {"r²SCAN+rVV10": [1.9, 4.1, 5.6, 6.7], "rev-vdW-DF2": [2.5, 4.6, 6.0, 7.0], "optB88-vdW": [1.3, 3.6, 5.2, 6.3], "spread": [1.2, 1.0, 0.8, 0.7]}}, "log10_reverse_rate_constant_per_second": {"r²SCAN+rVV10": [-1.4, 1.4, 3.3, 4.8], "rev-vdW-DF2": [-0.6, 2.1, 3.9, 5.2], "optB88-vdW": [-0.8, 1.9, 3.8, 5.1], "spread": [0.8, 0.7, 0.6, 0.4]}, "log10_rate_of_first_reaching_its_product_per_site_per_second": {"r²SCAN+rVV10": [1.9, 4.1, 5.6, 6.7], "rev-vdW-DF2": [2.5, 4.6, 6.0, 7.0], "optB88-vdW": [1.3, 3.6, 5.2, 6.3], "spread": [1.2, 1.0, 0.8, 0.7]}, "log10_rate_per_site_per_second_if_it_were_the_only_reaction": {"r²SCAN+rVV10": [1.9, 2.7, 2.3, 1.9], "rev-vdW-DF2": [2.4, 2.5, 2.1, 1.8], "optB88-vdW": [1.2, 1.7, 1.4, 1.2], "spread": [1.2, 1.0, 0.9, 0.7]}}, {"equation": "PC₈H₁₉O₃* → C₈H₁₈ + PHO₃*", "vibrations": "estimated", "over_its_transition_state": {"log10_prefactor_per_second_at_250_C": 13.5, "log10_rate_constant_per_second": {"r²SCAN+rVV10": [-9.2, -4.8, -1.9, 0.2], "rev-vdW-DF2": [-8.1, -4.0, -1.2, 0.9], "optB88-vdW": [-9.3, -4.9, -2.0, 0.2], "spread": [1.2, 0.9, 0.8, 0.7]}}, "log10_rate_per_site_per_second_if_it_were_the_only_reaction": {"r²SCAN+rVV10": [-9.2, -4.8, -1.9, 0.2], "rev-vdW-DF2": [-8.1, -4.0, -1.2, 0.9], "optB88-vdW": [-9.3, -4.9, -2.0, 0.2], "spread": [1.2, 0.9, 0.8, 0.7]}}]}, "notes_on_the_results": {"doubts": ["In C₈H₁₈O₃P* → C₈H₁₈O₂P* + O* nothing was followed to the gas. Its products lie where the path ended, which may be far above their lowest places. So the molecule may decompose nearly as fast as it crosses that top.", "In PC₈H₁₉O₃* → C₈H₁₈ + PHO₃* nothing was followed to the gas. Its products lie where the path ended, which may be far above their lowest places. So the molecule may decompose nearly as fast as it crosses that top."]}, "run_times": ["r²SCAN+rVV10 relaxation, with the learned potential PET-MAD choosing the steps, 3 runs (324 atoms): 204 to 848 s each on 32 vCPUs (AMD EPYC, Intel Xeon).", "r²SCAN+rVV10 single point, with a search for lower electronic states, 10 runs (324 atoms): 1,134 to 3,390 s each on 32 vCPUs (AMD EPYC, Intel Xeon).", "search for the step's paths with the learned potential PET-MAD and D3(BJ), 2 runs (324 atoms): 10,291 to 14,693 s each on 32 vCPUs (AMD EPYC, Intel Xeon).", "r²SCAN+rVV10 search for saddles and their ends in the DFT code, with the learned potential PET-MAD choosing the steps, 2 runs (324 atoms): 1,927 to 2,298 s each on 32 vCPUs (AMD EPYC, Intel Xeon).", "rev-vdW-DF2 single point, with a search for lower electronic states (324 atoms): 736 s on 32 vCPUs (AMD EPYC).", "optB88-vdW single point, with a search for lower electronic states (324 atoms): 536 s on 32 vCPUs (AMD EPYC).", "RPBE single point, with a search for lower electronic states (324 atoms): 546 s on 32 vCPUs (AMD EPYC).", "rev-vdW-DF2 single points on 2 structures in the DFT code, with a search for lower electronic states, 2 runs (324 atoms): 1,031 to 1,371 s each on 32 vCPUs (AMD EPYC, Intel Xeon).", "optB88-vdW single points on 2 structures in the DFT code, with a search for lower electronic states, 2 runs (324 atoms): 1,139 to 1,333 s each on 32 vCPUs (AMD EPYC).", "RPBE single points on 2 structures in the DFT code, with a search for lower electronic states, 2 runs (324 atoms): 1,125 to 1,249 s each on 32 vCPUs (AMD EPYC).", "r²SCAN+rVV10 force constants by finite differences in the DFT code, 2 runs (324 atoms): 666 to 888 s each on 32 vCPUs (AMD EPYC)."]}